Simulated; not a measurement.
{"fragment": "CH3CHO", "formula": "C2H4O", "face": "CoSi₂(111)", "about": "Part of a network of reactions for the thermal atomic layer deposition of CoSi2 on itself. The slab was cut from the crystal at rev-vdW-DF2's lattice (a = 5.349 Å), and is 10.7 Å thick, with its lowest 50% of atoms held and Si outermost. In rev-vdW-DF2 it had the lowest surface energy of 18 endings of 9 low-index faces that aren't polar, each in its smallest cell, at chemical potentials midway between those of the film's equilibria with its two neighbouring solids. In rev-vdW-DF2's tests of this slab with Cl, CO and an adatom, a finer k-mesh than the energies' moved an energy of adsorption by up to 0.02 eV (1.6%), a wider cell (where the site was the same) by 0.01 eV (1.2%), and more held layers by 0.09 eV (7.5%), where the percentages are of those energies' mean size.", "method": "Plane-wave PAW DFT. rev-vdW-DF2 made the structures and vibrations, from starts that learned potentials proposed, and r²SCAN+rVV10, optB88-vdW and RPBE are single points on those structures. optB88-vdW is close kin to rev-vdW-DF2, so their agreement shows little, and RPBE has no dispersion, so it binds large fragments too weakly. A star marks what is adsorbed. Each fragment is alone in its cell on a clean face, where a film that grows is crowded and rough. Energies are electronic, with no zero-point energy unless they say so. The slab is Co36Si72, with its lowest 54 atoms held, in a cell of 1.12 nm² by 27.5 Å, with a dipole correction. Its k-mesh is 2×2 shifted for structures and 3×3 shifted for energies, which are extrapolated from a Gaussian smearing of 0.2 eV. Each energy had a search for lower electronic states. rev-vdW-DF2's also tested for a magnet, and the other methods have spin only where it found one. Free molecules and solids were relaxed in rev-vdW-DF2 too, in cells and meshes of their own, and each method has one cutoff for them and the slab. Atoms count as bonded within 1.22 times the sum of their covalent radii plus 0.1 Å, and hollows of different stacking aren't told apart. Wavenumbers are with the slab held still, so by the reduced mass the stretch of a bond to one of its atoms is too low, by up to about half where that atom is much the lighter.", "search": "The learned potential PET-MAD relaxed 112 starts, which were made by docking it at random sites. It then tried 64 changes to the lowest. Another learned potential relaxed 144 more starts. DFT relaxed 4 of the proposed structures.", "known_errors": ["Against 9 binding energies of H, O and small molecules on Ru, Rh and Ir, derived from measurements, the mean absolute error was 0.33 eV (29% of the mean size) in rev-vdW-DF2, 0.49 (43%) in r²SCAN+rVV10, 0.33 (29%) in optB88-vdW and 0.29 (25%) in RPBE. In rev-vdW-DF2, all of them were too strong. RPBE's error is mostly that of NH₃ and two alkanes, which it binds too weakly or not at all. In rev-vdW-DF2, 7 differences between them of over 0.2 eV (0.61 on average) were 25% off, and 100% had the right sign. So rev-vdW-DF2 missed our pass mark (0.2 eV and 25%, with differences under 50% off and 85% right in sign). Trends between faces are barely tested. No measured case had a halogen, a precursor or a large ligand, or was on Mo or a compound.", "A random 75 early fragments were searched again, about three times as hard and from another seed. In rev-vdW-DF2 that found a state over 0.1 eV lower (3% of a mean formation energy) in 6 of them, by at most 0.8 eV. The larger ones among them had had about 50 to 65 starts on PET-MAD, where later ones have 112."], "adsorption_energy_eV": {"reaction": "CH3CHO(g) → CH3CHO*", "rev-vdW-DF2": -1.06, "r²SCAN+rVV10": -1.29, "optB88-vdW": -1.09, "RPBE": -0.19, "range": "1.10 eV, 121% of their mean size (0.23 eV without RPBE)", "signs": "agree"}, "formation_energy_eV": {"reaction": "2 CH4(g) + H2O(g) → CH3CHO* + 3 H2(g)", "rev-vdW-DF2": 1.49, "r²SCAN+rVV10": 1.58, "optB88-vdW": 1.4, "RPBE": 2.52, "range": "1.12 eV, 64% of their mean size (0.18 eV without RPBE)", "signs": "agree"}, "desorption": {"about": "Whole, by detailed balance with an ideal gas, assuming that every collision sticks with no barrier, on 15 sites a nm². It may react sooner. The adsorbate's atoms vibrate harmonically on a rigid slab, with imaginary modes and those under 50 cm⁻¹ raised to that, which understates the entropy of what is loosely bound.", "°C": [200, 300, 400], "rev-vdW-DF2_zero_point_change_on_adsorbing_eV": 0.07, "free_energy_of_adsorption_at_10_Pa_eV": {"rev-vdW-DF2": [0.34, 0.62, 0.9], "r²SCAN+rVV10": [0.1, 0.38, 0.66], "optB88-vdW": [0.31, 0.59, 0.87]}, "log10_rate_constant_per_s": {"rev-vdW-DF2": [7.7, 9.5, 10.7], "r²SCAN+rVV10": [5.2, 7.4, 9.0], "optB88-vdW": [7.4, 9.2, 10.5], "range": [2.5, 2.1, 1.7]}, "unbound_at_this_structure_or_too_weakly_bound_for_a_rate_in": ["RPBE"]}, "in_rev-vdW-DF2": {"bonded": "C to 1 Si; O to 1 Co and 1 Si", "bonds_to_the_slab_Å": {"C5–Si(s)": [2.0], "O7–Si(s)": [1.76], "O7–Co(s)": [2.04]}, "own_bonds_Å": {"C1–H2": 1.1, "C1–H3": 1.1, "C1–H4": 1.1, "C1–C5": 1.51, "C5–H6": 1.1, "C5–O7": 1.48}, "bader_charge_e": -1.26, "bader_charges_e": {"C1": 0.03, "H2": 0.02, "H3": 0.01, "H4": 0.02, "C5": -0.13, "H6": 0.03, "O7": -1.24}, "work_function_eV": {"clean": 5.15, "with_it": 4.7}, "d_band_centre_of_the_bonded_atoms_when_clean_eV": -1.26, "largest_move_of_a_slab_atom_Å": 0.16, "wavenumbers_cm-1": "82 169 224 241 284 324 475 537 763 920 985 1076 1153 1271 1352 1417 1434 2927 2929 2997 3008", "poses_and_their_eV_above_it_on_the_structures_mesh": [["C to 1 Si; O to 1 Co and 1 Si", 0.0], ["C to 1 Si; O to 1 Co and 1 Si", 0.07], ["C to 1 Co and 1 Si; O to 1 Si", 0.16], ["C to 1 Si; O to 1 Si", 0.31]], "structure_Å": "C1 0.00 0.00 2.79; H2 -0.83 -0.58 3.21; H3 0.76 -0.71 2.43; H4 0.44 0.62 3.59; C5 -0.52 0.87 1.67; H6 -1.31 1.56 2.01; O7 0.61 1.69 1.16; Si(s) -1.24 -0.14 0.09; Co(s) 0.78 0.87 -0.70; Si(s) 0.63 3.13 0.15"}, "run_times": ["a search for a fragment's poses with the learned potential PET-MAD (115 atoms): 777 s on 16 vCPUs (AMD EPYC).", "relaxations with a learned potential, and not DFT (115 atoms): 20 s on one shared H100.", "rev-vdW-DF2 relaxation of a slab, 5 runs (108 to 115 atoms): 32 to 136 s each on 16 vCPUs (AMD EPYC).", "rev-vdW-DF2 single point on a slab, with a search for lower electronic states, 3 runs (108 to 115 atoms): 19 to 546 s each on 16 vCPUs (AMD EPYC).", "r²SCAN+rVV10 single point on a slab, with a search for lower electronic states, 2 runs (108 to 115 atoms): 115 to 275 s each on 16 vCPUs (AMD EPYC).", "optB88-vdW single point on a slab, with a search for lower electronic states, 2 runs (108 to 115 atoms): 45 to 91 s each on 16 vCPUs (AMD EPYC, Intel Xeon).", "RPBE single point on a slab, with a search for lower electronic states, 2 runs (108 to 115 atoms): 34 to 61 s each on 16 vCPUs (AMD EPYC).", "rev-vdW-DF2 force constants of an adsorbate by finite differences in the DFT code, 2 runs (115 atoms): 387 to 859 s each on 16 vCPUs (AMD EPYC)."]}